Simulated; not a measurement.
{"material": "amorphous Ge₂₀Te₅₂S₂₈", "nominal_atomic_percent": {"Ge": 20.0, "S": 28.0, "Te": 52.0}, "how_its_cells_were_made": "A learned potential (a NEP) cooled 6 melts of about 100 atoms (starting temperature 1200 K) at 0.7 K/ps, under 0.3 GPa, and another, PET-MAD, annealed them. VASP, in r²SCAN+rVV10 without spin, then relaxed each glass's atoms and volume at 0 K. The melts were cooled under a load, which was chosen to bring six trial glasses near their measured densities. So fast a quench leaves more disorder than a real glass has, and the composition may really crystallise or unmix.", "cell": "Number 3 of 6. One cell's values scatter about the glass's.", "atoms_in_the_cell": {"Ge": 20, "S": 28, "Te": 52}, "structure": {"method": "A learned potential's quench, last relaxed in r²SCAN+rVV10 by our DFT code.", "cubic_cell_side_angstrom": 14.82, "positions_angstrom": {"Ge": [[5.85, 7.63, 14.82], [2.67, 1.0, 9.64], [1.98, 5.39, 4.27], [10.68, 4.5, 9.03], [4.33, 5.6, 13.2], [0.74, 14.06, 6.95], [8.62, 10.76, 8.75], [5.07, 13.34, 4.1], [2.6, 0.53, 13.1], [8.77, 12.37, 2.86], [2.63, 0.17, 1.61], [8.89, 2.18, 11.09], [2.7, 3.61, 11.75], [7.39, 13.83, 9.86], [13.62, 1.9, 5.45], [0.51, 4.86, 6.84], [7.4, 9.35, 1.85], [0.47, 2.44, 3.01], [4.6, 13.48, 7.54], [8.44, 9.83, 5.4]], "S": [[5.43, 9.67, 0.76], [4.0, 0.42, 11.35], [5.8, 7.22, 12.61], [2.57, 3.26, 9.55], [3.9, 0.78, 7.76], [10.61, 9.78, 8.76], [5.52, 12.63, 9.4], [0.56, 1.04, 1.29], [8.99, 12.96, 8.54], [1.76, 4.17, 2.4], [7.19, 9.91, 7.25], [6.6, 12.87, 2.45], [2.29, 5.74, 12.32], [13.82, 3.26, 7.26], [2.46, 4.06, 6.03], [7.89, 7.39, 0.86], [0.07, 6.21, 5.1], [9.0, 10.77, 1.29], [13.17, 2.97, 3.5], [3.95, 0.99, 14.81], [4.34, 6.09, 0.58], [1.21, 2.27, 12.72], [6.81, 9.19, 3.99], [9.36, 11.8, 4.92], [0.85, 1.2, 4.87], [10.11, 8.45, 5.76], [6.22, 13.6, 6.02], [4.82, 3.55, 12.5]], "Te": [[12.22, 8.85, 0.39], [2.51, 11.85, 7.21], [11.08, 8.61, 3.28], [7.84, 13.11, 12.34], [11.1, 5.42, 14.37], [3.27, 8.49, 6.78], [8.66, 5.8, 5.74], [2.5, 11.68, 10.17], [11.82, 0.26, 6.17], [13.31, 12.46, 6.69], [11.26, 2.14, 10.0], [3.19, 11.57, 4.09], [12.36, 14.62, 12.72], [12.17, 6.13, 3.39], [9.27, 1.08, 3.79], [8.32, 0.94, 13.31], [11.26, 1.83, 14.21], [3.53, 7.39, 3.86], [7.08, 3.45, 5.33], [1.17, 13.29, 13.53], [0.16, 8.73, 11.72], [14.63, 11.23, 10.51], [0.73, 6.44, 8.85], [7.19, 3.67, 0.94], [13.34, 12.11, 3.74], [11.54, 12.29, 13.94], [0.32, 14.75, 9.52], [13.35, 3.85, 14.3], [10.17, 4.76, 2.08], [11.12, 4.71, 6.46], [2.45, 9.26, 13.08], [7.11, 1.5, 9.3], [0.19, 9.86, 4.15], [3.96, 0.87, 3.71], [5.86, 4.68, 3.21], [14.55, 9.75, 6.88], [14.16, 4.95, 10.72], [3.88, 8.74, 9.64], [9.5, 9.1, 12.32], [5.02, 6.41, 6.6], [2.38, 12.44, 1.23], [8.18, 5.26, 9.12], [1.57, 8.94, 0.92], [7.24, 1.13, 1.87], [5.12, 6.27, 9.37], [8.21, 4.57, 11.81], [11.23, 10.73, 10.95], [10.55, 14.09, 2.12], [7.33, 10.22, 11.02], [11.82, 6.31, 10.55], [14.45, 7.1, 0.58], [13.77, 11.22, 0.71]]}}, "density": {"method": "The volume that VASP's r²SCAN+rVV10 gave after the learned potential's quench.", "known_error": "It was about 4% under the measured density in 32 chalcogenide glasses and films.", "g_per_cm3": 4.58}, "thermal_conductivity": {"method": "Calculated by the harmonic theory of Allen and Feldman, in r²SCAN+rVV10 without spin, by our plane-wave PAW DFT code. That relaxed the cell's atoms again at its volume, to 0.003 eV/Å, and found its force constants by perturbation theory, at 300 eV and Γ. They were interpolated to 4×4×4 wavevectors. The long-ranged forces of the Born charges are left out in this cell, where the filled and empty levels at that k-point, which may be a defect's, lie within 0.5 eV, and the levels there are smeared by 0.05 eV. A mode's diffusivity sums its couplings to the others by the heat flux, and we gave that sum's delta function a Gaussian's standard deviation of 0.39 meV, which is four spacings of the lower half of the modes. The modes have Bose–Einstein statistics, and the structure is frozen at every temperature. Anharmonicity, the long free paths of sound waves, any electrons' heat and a film's interfaces are left out.", "known_error": "It usually reads low, and it failed its check on changes. For about 35 chalcogenide glasses and films at room temperature, it gave a median of about 0.75 of the measured value, and 0.6 to 1.15 for eight in ten. Most bulk selenides read about 0.7, as did Ge₂Sb₂Te₅, the best-measured film, while one laboratory's films and two Te-rich glasses mostly read high. It followed the changes among bulk Ge–Ga–Se glasses, but among like tellurides it did worse than assuming none. Other temperatures are unchecked, and many such glasses soften or crystallise below 600 K.", "at_300_k_w_per_m_k": 0.13, "along_x_y_and_z_at_300_k_w_per_m_k": [0.103, 0.144, 0.142], "by_temperature_w_per_m_k": {"100 K": 0.119, "150 K": 0.125, "200 K": 0.128, "250 K": 0.129, "300 K": 0.13, "400 K": 0.131, "500 K": 0.131, "600 K": 0.131}}, "run_times": ["r²SCAN+rVV10 relaxation, perturbation theory and Allen–Feldman sums in our DFT code (100 atoms): 863 s on 16 vCPUs (AMD EPYC)."]}